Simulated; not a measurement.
{"formula": "SrAl2GeO6", "space_group": "C2/c", "property": "orbital make-up of the electronic states", "method": {"name": "r²SCAN, with Löwdin's projections of the states", "program": "our DFT code", "known_error": "In our tests on 61 crystals, our DFT code and VASP agreed within 0.05 eV on a centre and 1 point on a share nine times in ten, but another choice of orbitals often changes a share by 10 to 60% of itself, and typically moves a centre by 0.1 eV, or by 0.3 for an early metal's d and 0.7 for a metal's p."}, "notes": ["Our DFT code projects the states on free atoms' orbitals, made orthogonal by Löwdin's method, and our own script averages over energy, so counts and shares are approximate.", "A shell's centre is the mean energy of the middle 80% of its filled states, over all its element's atoms, and its marks are the means around their 10% and 90% points. Its count includes its share of the bonds, so a formally empty shell has one too.", "What a shell has below the lowest energy that is counted, as in the 2s bands of N, O and F, is left out, so its count can be short.", "Energies are from the valence-band top, and states are counted down to −12 eV, or −17 for Ge 4s. A shell may have gaps between its marks, so its centre is a mean and needn't be a level. Weight in a distant band can pull a mark far out, and the centre too.", "The shares of the highest filled and the lowest empty state are means over any states that are degenerate with them. Those within 0.3 eV can differ, since a flatter band nearby can outweigh that state.", "The empty d shell of Sr is projected on for the shares, and not for the counts.", "The d shell of Sr is wide enough to take in part of the neighbours' states, so its weight in the filled states can be too high.", "The remaining notes are on the crystal's structure and ground state.", "The gap in r²SCAN is typically 20 to 30% too narrow, by our tests."], "caution": "Some of these results are doubtful; see the notes after them.", "structure": {"cell": {"a": 9.625, "b": 10.931, "c": 5.618, "beta": 110.07}, "sites": [["Sr", "4e", 0, 0.1542, 0.25], ["Al", "8f", 0.2362, 0.08, 0.8419], ["Ge", "4e", 0, 0.6947, 0.25], ["O", "8f", 0.0779, 0.3739, 0.0439], ["O", "8f", 0.1354, 0.2117, 0.698], ["O", "8f", 0.179, 0.0229, 0.0849]], "relaxed_in": "r²SCAN", "starting_structure": "a calculated one from the Alexandria database"}, "values": {"filled_shells": {"Al 3p": {"electrons_per_atom": 0.7, "centre_eV": -2.99, "lower_mark_eV": -4.7, "upper_mark_eV": -1.4}, "Ge 4s": {"electrons_per_atom": 0.5, "centre_eV": -7.01, "lower_mark_eV": -7.3, "upper_mark_eV": -5.7}, "Ge 4p": {"electrons_per_atom": 1.0, "centre_eV": -3.83, "lower_mark_eV": -5.2, "upper_mark_eV": -2.4}, "O 2p": {"electrons_per_atom": 5.2, "centre_eV": -2.02, "lower_mark_eV": -4.8, "upper_mark_eV": -0.5}}, "shares_within_0.3_eV_of_the_valence_band_top_percent": {"O 2p": 97, "Sr 4d": 1, "the rest": 1}, "shares_within_0.3_eV_of_the_conduction_band_bottom_percent": {"Ge 4s": 13, "O 2p": 8, "Al 3p": 3, "Ge 4p": 1, "Sr 4d": 1, "the rest": 74}, "shares_of_the_highest_filled_state_percent": {"O 2p": 98, "Sr 4d": 1, "the rest": 1}, "shares_of_the_lowest_empty_state_percent": {"Ge 4s": 12, "O 2p": 6, "Al 3p": 1, "Ge 4p": 1, "Sr 4d": 1, "the rest": 79}}, "ground_state": {"method": "r²SCAN", "program": "our DFT code", "energy_above_hull_meV_per_atom": 60, "magnetic_order": "none"}, "notes_on_the_results": {"notes": ["The rest of the states lies in shells that aren't named, such as most elements' outer s, or in no orbital, as between the atoms. At the conduction-band bottom it is so large that the named shells are a poor description. Most metals' empty p shells aren't projected on, so their neighbours' counts and shares take in part of that weight."]}, "run_times": {"this_property": ["Our DFT code, r²SCAN single point with density of states, 2 runs (20 atoms, 80 k-points, 704-point k-mesh for the density of states): 29 to 30 s each on 16 vCPUs (AMD EPYC).", "Of these, the runs added for the analysis of the shells (methods run: r²SCAN) used 7.7 vCPU-minutes.", "Of these, the runs added for the analysis of the band edges (methods run: r²SCAN) used 8.0 vCPU-minutes.", "A calculation may also rest on runs that weren't added for it."]}}